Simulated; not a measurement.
{"formula": "C19H17NO3", "space_group": "P-1", "property": "refractive index and optical absorption", "method": {"name": "r²SCAN+rVV10 by independent particles, moved to HSE06's gap, without excitons, local fields, phonons or spin–orbit coupling", "program": "dft", "known_error": "In our tests on three crystals of molecules or rare-gas atoms the refractive index was 6 to 9% too high, partly because their relaxed cells are denser than the measured ones."}, "notes": ["Local fields, which are strong in a molecule or a molecular ion, would lower the index most along its bonds, and can halve the birefringence, though they hardly changed a carbonate's.", "The onsets rest on HSE06's gap, which is too narrow in such crystals, and leave out excitons, which lower a real edge and so take back much of that error, or reverse it. In our two tests, that gap lay 0.3 and 0.4 eV above the measured edge of absorption.", "Coordinates of k are in the reciprocal axes of the conventional cell.", "The remaining notes are on the crystal's structure and ground state.", "In a crystal of molecules, the gap in r²SCAN+rVV10 was typically 35 to 45% narrower than by G₀W₀ in our tests."], "values": {"refractive_index_at_long_wavelengths": 1.87, "electronic_permittivity": 3.48, "refractive_index_at_589_nm": 1.99, "refractive_index_at_589_nm_by_polarisation": {"at 37° from b": 1.59, "at 34° from c": 2.04, "at 39° from a": 2.27}, "birefringence_at_long_wavelengths": 0.537, "birefringence_at_589_nm": 0.679, "abbe_number": 6.3, "onset_of_direct_absorption_at_1_per_μm_eV": 2.8, "onset_above_band_gap_eV": 0.02, "onset_of_direct_absorption_at_10_per_μm_eV": 2.85, "direct_absorption_at_589_nm_per_μm": 0, "efficiency_of_an_ideal_solar_cell_0.5_μm_thick_by_direct_absorption_percent": 4.6}, "structure": {"cell": {"a": 8.971, "b": 8.583, "c": 10.387, "alpha": 109.26, "beta": 92.33, "gamma": 102.87}, "sites": [["C", "2i", 0.0192, 0.2368, 0.0695], ["C", "2i", 0.0252, 0.6874, 0.2635], ["C", "2i", 0.0372, 0.2712, 0.8437], ["C", "2i", 0.0463, 0.7259, 0.0403], ["C", "2i", 0.0685, 0.3181, 0.6211], ["C", "2i", 0.1081, 0.1726, 0.3886], ["C", "2i", 0.1571, 0.1942, 0.0644], ["C", "2i", 0.1684, 0.6467, 0.2605], ["C", "2i", 0.1796, 0.2237, 0.8413], ["C", "2i", 0.1885, 0.6855, 0.0378], ["C", "2i", 0.2339, 0.6008, 0.3654], ["C", "2i", 0.2366, 0.186, 0.9484], ["C", "2i", 0.25, 0.1153, 0.4193], ["C", "2i", 0.2519, 0.6472, 0.1449], ["C", "2i", 0.3728, 0.5597, 0.3572], ["C", "2i", 0.397, 0.6064, 0.1422], ["C", "2i", 0.3937, 0.8482, 0.7305], ["C", "2i", 0.4568, 0.5637, 0.2453], ["C", "2i", 0.4924, 0.0804, 0.3505], ["H", "2i", 0.0405, 0.0753, 0.2954], ["H", "2i", 0.0443, 0.7568, 0.8428], ["H", "2i", 0.0837, 0.899, 0.51], ["H", "2i", 0.1458, 0.2909, 0.3677], ["H", "2i", 0.1729, 0.598, 0.4531], ["H", "2i", 0.2081, 0.1662, 0.1477], ["H", "2i", 0.2427, 0.2175, 0.7536], ["H", "2i", 0.2497, 0.6804, 0.9488], ["H", "2i", 0.29, 0.8936, 0.7247], ["H", "2i", 0.3452, 0.1501, 0.9454], ["H", "2i", 0.3606, 0.7092, 0.6898], ["H", "2i", 0.4191, 0.5236, 0.4381], ["H", "2i", 0.4406, 0.8905, 0.8387], ["H", "2i", 0.4319, 0.4664, 0.7569], ["H", "2i", 0.4591, 0.6095, 0.0553], ["H", "2i", 0.4579, 0.9413, 0.3117], ["H", "2i", 0.4642, 0.8761, 0.541], ["O", "2i", 0.1897, 0.4275, 0.6377], ["O", "2i", 0.2645, 0.0508, 0.5056], ["O", "2i", 0.3547, 0.1412, 0.3374], ["N", "2i", 0.0143, 0.1929, 0.4989]], "relaxed_in": "r²SCAN+rVV10", "starting_structure": "a measured one from the Crystallography Open Database"}, "ground_state": {"method": "r²SCAN+rVV10", "program": "dft", "energy_above_hull_meV_per_atom": 164, "magnetic_order": "none"}, "notes_on_the_results": {"notes": ["Every transition is moved up by 0.59 eV, which makes the least direct gap 2.80 eV, as in HSE06. That is also its band gap, to within 0.02 eV.", "The transition across r²SCAN+rVV10's least direct gap, at the zone-boundary point k = (0.5, −0.5, 0), is forbidden or nearly so: its Kane energy 2|p|²/m is under 0.01 eV. The first transition at that point whose mean Kane energy is 1 eV or more lies 1.42 eV higher. But absorption is strong just above that gap, so the transition across the least direct gap doesn't describe the edge.", "Some polarisation reaches 1 per μm at 2.80 eV, and each has done so by 4.13 eV. But they don't all reach it at once until 4.71 eV.", "Up to 10 eV, the mean ε₂, smoothed by 0.1 eV, has 6 peaks, of which the lowest in energy and the most prominent are 2.1 at 3.0 eV, 12 at 4.3 eV, 2.0 at 5.6 eV and 1.7 at 6.2 eV.", "Sunlight (AM1.5G) offers 3.3 mA/cm² above the band gap of 2.78 eV, of which a film 500 nm thick on a mirror, with no reflection at its front, absorbs 2.0. With only the radiative loss of a perfect absorber with that gap, a film's efficiency would be 4.6%.", "The remaining notes are on the crystal's structure and ground state.", "Its volume ends 5% smaller and its cell's b ends 7% shorter than in the measured structure from which it began. The calculation leaves out thermal and zero-point expansion."]}, "run_times": {"this_property": ["HSE06 single point with band energies (80 atoms, 12 k-points, bands at 7 k-points): 56 s on 32 vCPUs (Intel Xeon).", "r²SCAN+rVV10 single point with independent-particle optics (80 atoms, 36 k-points, 299 bands, k·p interpolation between the k-points): 97 s on 16 vCPUs (Intel Xeon).", "r²SCAN+rVV10 single point with independent-particle optics (80 atoms, 36 k-points, 1 k-point for the optics, 102 empty bands): 71 s on 16 vCPUs (Intel Xeon).", "Together these used 75 vCPU-minutes."]}}